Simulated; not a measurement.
{"formula": "NbRh5", "space_group": "Cmmm", "property": "relaxed structure and formation energy", "method": {"name": "r²SCAN", "program": "dft", "known_error": "On alloys and other crystals with few anions or none in our tests, it missed measured formation enthalpies by 0.05 eV per atom and volumes by 1.5% on average. Its competing phases and elements may have used one too. Put on one zero, their energies agreed within 0.13 meV per atom in nine of ten, but about one magnetic run in fifty ended in another state."}, "notes": ["A learned potential took the relaxation's first steps, and DFT finished it. No distortion of lower symmetry was looked for, except any that an order of spins or orbitals brings, so the crystal may be unstable against one.", "The hull is built from a list of measured and predicted phases of these elements, in the same method. Most of those were relaxed by a learned potential and then loosely by DFT, which in a few left the potential's cell as it was.", "In our tests the cohesive energies of 22 transition metals missed by 0.4 eV per atom on average, and a compound carries its elements' errors in proportion.", "The states at the Fermi level are averaged over about 0.1 eV.", "A label such as Rh1 counts that element's sites, in the structure's order.", "The formation energy is relative to bcc Nb and fcc Rh.", "Our list of phases has no other structure of this formula, so none was compared."], "values": {"formation_energy_eV_per_atom": -0.375, "energy_above_hull_meV_per_atom": 12, "cohesive_energy_eV_per_atom": 5.98, "band_gap_eV": 0.0, "states_at_fermi_level_per_eV_per_atom": 0.73, "unenhanced_sommerfeld_coefficient_mJ_per_K2_per_mol_of_atoms": 1.73, "density_g_per_cm3": 11.79, "volume_Å3_per_atom": 14.26, "magnetic_order": "none", "dimensions_of_bonding": 3, "is_polar": false, "nearest_neighbours_Å": {"Nb–Rh": 2.68, "Rh–Rh": 2.69}, "neighbours": {"Nb": "12 Rh (4 at 2.68 and 8 at 2.73 Å) [cuboctahedron]", "Rh1": "8 Rh (4 at 2.69 and 4 at 2.73 Å) and 4 Nb at 2.73 Å [cuboctahedron]", "Rh2": "2 Nb at 2.68 Å and 10 Rh at 2.69 to 2.78 Å [cuboctahedron]", "Rh3": "10 Rh (2 at 2.69, 6 at 2.73 and 2 at 2.74 Å) and 2 Nb at 2.73 Å [cuboctahedron]"}, "shortest_distances_of_other_pairs_Å": {"Nb–Nb": 3.85}, "lowest_mixture_of_other_formulas": [{"formula": "NbRh3", "space_group": "P6_3/mmc", "share_of_atoms": 0.667, "formation_energy_eV_per_atom": -0.582, "structure_is_from": "the Materials Project"}, {"formula": "Rh", "share_of_atoms": 0.333}], "energy_above_that_mixture_meV_per_atom": 12}, "structure": {"cell": {"a": 3.849, "b": 11.506, "c": 3.863}, "sites": [["Nb", "2a", 0, 0, 0], ["Rh", "2c", 0.5, 0, 0.5], ["Rh", "4i", 0, 0.3373, 0], ["Rh", "4j", 0, 0.1683, 0.5]], "relaxed_in": "r²SCAN", "before_relaxation": {"source": "a calculated one from the Alexandria database", "space_group": "Cmmm", "cell": {"a": 3.891, "b": 11.625, "c": 3.899}, "sites": [["Nb", "2a", 0, 0, 0], ["Rh", "2c", 0.5, 0, 0.5], ["Rh", "4i", 0, 0.3373, 0], ["Rh", "4j", 0, 0.1683, 0.5]]}}, "notes_on_the_results": {"notes": ["The relaxed crystal is itself among the listed phases, one from Alexandria.", "No lower state came from starting with parallel spins."]}, "run_times": {"relaxation_and_ground_state": ["The learned potential PET-MAD, first guess at the structure, which DFT may not use (6 atoms): 15 s on 4 vCPUs (AMD EPYC).", "r²SCAN single point, 5 runs (6 atoms): from 6 s (378 k-points, light settings) to 12 s (378 k-points, spin-polarised, light settings) on 4 vCPUs, summing to 47 s.", "r²SCAN relaxation (6 atoms, 480 k-points, 5 steps): 16 s on 4 vCPUs (AMD EPYC).", "r²SCAN single point with band energies (6 atoms, 540 k-points, bands at 375 k-points): 9 s on 16 vCPUs (AMD EPYC).", "Together these used 7.6 vCPU-minutes."]}}